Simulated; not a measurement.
{"formula": "RbTl2Ni2F7", "space_group": "I4/mmm", "property": "band gap", "method": {"name": "HSE06, without phonons or spin–orbit coupling, but for the values that name the coupling", "program": "dft", "known_error": "In our tests on 44 magnetic insulators of 3d metals, HSE06 missed the measured gap, mostly an edge of absorption, by 0.7 eV on average, and was usually too wide."}, "notes": ["Whether the gap is direct is judged in the zone of the magnetic cell, which is twice as large as the crystal's primitive cell and folds its bands.", "Excitations within a partly filled d shell can absorb light far below this gap.", "That is with the moments along c, and is only an estimate, since a magnet's band edges may be other states in the two methods.", "The remaining notes are on the crystal's structure and ground state.", "r²SCAN+U can choose the wrong magnetic order, or give one to a crystal that really has none."], "values": {"band_gap_eV": 4.95, "gap_type": "direct", "least_direct_gap_eV": 4.95, "band_gap_with_spin_orbit_eV": 4.79, "sizes_of_the_largest_moments_within_atomic_spheres_μB": {"Ni": 1.74}}, "structure": {"cell": {"a": 4.058, "c": 22.233}, "sites": [["Rb", "2a", 0, 0, 0], ["Tl", "4e", 0, 0, 0.1857], ["Ni", "4e", 0, 0, 0.4081], ["F", "2b", 0, 0, 0.5], ["F", "4e", 0, 0, 0.3193], ["F", "8g", 0, 0.5, 0.0924]], "relaxed_in": "r²SCAN+U (U = 2.4 eV on Ni)", "starting_structure": "a calculated one from the Alexandria database"}, "ground_state": {"method": "r²SCAN+U", "program": "dft", "energy_above_hull_meV_per_atom": 0, "band_gap_eV": 4.16, "band_gap_with_spin_orbit_eV": 4.0, "magnetic_order": "antiferromagnetic"}, "notes_on_the_results": {"notes": ["The gap with spin–orbit coupling is HSE06's, less the 0.16 eV that the coupling takes from the gap in r²SCAN+U on this structure."]}, "run_times": {"this_property": ["HSE06 single point with band energies (24 atoms, 20 k-points, bands at 5 k-points, spin-polarised): 55 s on 16 vCPUs (Intel Xeon)."]}}